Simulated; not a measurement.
{"formula": "K3Au3As2", "space_group": "R-3m", "property": "relaxed structure and formation energy", "method": {"name": "r²SCAN+rVV10", "program": "dft"}, "notes": ["A learned potential took the relaxation's first steps, and DFT finished it. No distortion of lower symmetry was looked for, except any that an order of spins or orbitals brings, so the crystal may be unstable against one.", "The values with spin–orbit coupling rest on a further run, with no atom moved. All the others leave it out.", "The hull is built from a list of measured and predicted phases of these elements, in the same method. Most of those were relaxed by a learned potential and then loosely by DFT, which in a few left the potential's cell as it was.", "In our tests the cohesive energies of 22 transition metals missed by 0.4 eV per atom on average, and a compound carries its elements' errors in proportion.", "A label such as K1 counts that element's sites, in the structure's order.", "The formation energy is relative to bcc K, fcc Au and grey As.", "Our list of phases has no other structure of this formula, so none was compared.", "With spin–orbit coupling a gap in r²SCAN+rVV10 is usually too narrow, so it needn't be nearer the real one than the gap without."], "caution": "Some of these results are doubtful; see the notes after them.", "structure": {"cell": {"a": 6.05, "c": 20.251}, "sites": [["K", "3a", 0, 0, 0], ["K", "6c", 0, 0, 0.4154], ["Au", "9d", 0.5, 0, 0.5], ["As", "6c", 0, 0, 0.2559]], "relaxed_in": "r²SCAN+rVV10", "before_relaxation": {"source": "a calculated one, made by putting other elements into a structure from the Materials Project or the Crystallography Open Database and relaxing it with the learned potential PET-OMat", "space_group": "R-3m", "cell": {"a": 6.318, "c": 20.292}, "sites": [["K", "3a", 0, 0, 0], ["K", "6c", 0, 0, 0.4141], ["Au", "9d", 0.5, 0, 0.5], ["As", "6c", 0, 0, 0.2526]]}}, "values": {"formation_energy_eV_per_atom": -0.541, "energy_above_hull_meV_per_atom": 0, "cohesive_energy_eV_per_atom": 3.08, "band_gap_eV": 1.07, "gap_is_direct": true, "least_direct_gap_eV": 1.07, "density_g_per_cm3": 6.66, "volume_Å3_per_atom": 26.75, "magnetic_order": "none", "formation_energy_with_spin_orbit_eV_per_atom": -0.534, "band_gap_with_spin_orbit_eV": 0.8, "least_direct_gap_with_spin_orbit_eV": 0.8, "dimensions_of_bonding": 3, "is_polar": false, "nearest_neighbours_Å": {"Au–As": 2.51, "K–As": 3.23, "K–Au": 3.48}, "neighbours": {"K1": "6 Au at 3.80 Å, 6 As at 3.83 Å and 6 K at 3.87 Å", "K2": "4 As (1 at 3.23 and 3 at 3.49 Å), 4 K (1 at 3.43 and 3 at 3.87 Å) and 6 Au at 3.48 Å", "Au": "2 As at 2.51 Å (180° apart), 4 Au at 3.03 Å and 6 K (4 at 3.48 and 2 at 3.80 Å)", "As": "3 Au at 2.51 Å and 7 K (1 at 3.23, 3 at 3.49 and 3 at 3.83 Å)"}, "lowest_mixture_of_other_formulas": [{"formula": "K2Au3As2", "space_group": "C2/m", "share_of_atoms": 0.477, "formation_energy_eV_per_atom": -0.418, "structure_is_from": "Alexandria"}, {"formula": "K2AuAs", "space_group": "Cmcm", "share_of_atoms": 0.455, "formation_energy_eV_per_atom": -0.603, "structure_is_by_analogy": true}, {"formula": "KAu5", "space_group": "P6/mmm", "share_of_atoms": 0.068, "formation_energy_eV_per_atom": -0.206, "structure_is_from": "the Materials Project"}], "energy_above_that_mixture_meV_per_atom": -53}, "notes_on_the_results": {"notes": ["The relaxed crystal is itself among the listed phases, one built by analogy with a form of K₃Ag₃As₂.", "No moments survive from a start with parallel spins.", "The band gap is direct, at the zone-boundary point k = (0, 0, 1.5). Here k is in the reciprocal axes of the conventional cell.", "At its size, the gap in r²SCAN+rVV10 is typically 20 to 40% too narrow, by our tests, and can be under half the real one."], "on_the_method": {"known_error": "On compounds with a large volume per atom in our tests, it missed measured formation enthalpies by 0.06 eV per atom and volumes by 1.7% on average. Its competing phases and elements may have used any of our builds. Put on one zero, their energies agreed within 0.13 meV per atom in nine of ten, but about one magnetic run in fifty ended in another state."}}, "run_times": {"relaxation_and_ground_state": ["r²SCAN+rVV10 single point, 3 runs (8 atoms): from 7 s (36 k-points) to 10 s (196 k-points) on 4 vCPUs (AMD EPYC), summing to 26 s.", "r²SCAN+rVV10 relaxation (8 atoms, 50 k-points, 6 steps): 12 s on 4 vCPUs (AMD EPYC).", "r²SCAN+rVV10 single point with band energies, 2 runs (8 atoms, 50 k-points): 10 s (bands at 11 k-points) and 14 s (bands at 48 k-points) on 4 vCPUs (AMD EPYC).", "r²SCAN+rVV10+SOC single point with band energies (8 atoms, 36 k-points, bands at 7 k-points): 17 s on 4 vCPUs (AMD EPYC).", "r²SCAN+rVV10+SOC single point with band energies (8 atoms, 36 k-points, with a search for the band edges over many further k-points): 9 s on 16 vCPUs (AMD EPYC).", "Together these used 7.7 vCPU-minutes."]}}